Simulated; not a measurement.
{"formula": "FeRh4Si2", "space_group": "R-3m", "property": "surface energy and work function", "of": {"face": "(0 1 -1 2)", "termination": "half a plane of Fe, with 2 Rh at 0.83 Å beneath it as cut"}, "method": {"name": "r²SCAN on a slab", "program": "dft", "known_error": "In our r²SCAN tests on four faces of Fe and Ni, work functions were 0.25 to 1.0 eV too low, and Fe's mean surface energy matched measurement; other magnets' are untested."}, "notes": ["The slab was started in the crystal's magnetic order, and no other was tried at the face.", "The surface stress is rough: in our test on one face of a metal, it went from 0.8 to 1.9 N/m with the mesh and the thickness.", "The moments are sizes, for each element's outermost atoms, however deep those lie. Each is within a sphere whose radius is about 0.4 of its atom's shortest bond, so a change in that bond at the face changes the value by that alone.", "The cut leaves half of one plane on each side, and a face that ends in a whole plane can have very different values.", "The cut breaks 20.9 Rh–Rh (2.87 to 2.89 Å), 13.9 Fe–Rh (2.49 to 2.51 Å), 13.9 Rh–Si (2.47 to 2.52 Å) and 10.4 Fe–Si (2.93 Å) bonds per nm², for the two new faces together.", "The slab is bare and stoichiometric. A learned potential (PET-OMat) chose its cut and starting positions, from which r²SCAN relaxed it. A reconstruction may have been missed, and no other thickness was tried.", "The remaining notes are on the crystal's structure and ground state.", "r²SCAN can give a metal moments that are too large, or that the real one lacks, and can choose the wrong order."], "caution": "The crystal's structure or ground state is in some doubt; see the notes after the results.", "structure": {"cell": {"a": 4.066, "c": 19.99}, "sites": [["Fe", "3a", 0, 0, 0], ["Rh", "6c", 0, 0, 0.1255], ["Rh", "6c", 0, 0, 0.3753], ["Si", "6c", 0, 0, 0.2455]], "relaxed_in": "r²SCAN", "starting_structure": "a calculated one from the Alexandria database", "slab": {"atoms": 56, "thickness_A": 13.3, "surface_cell": {"a": 7.06, "b": 8.13, "gamma": 90.0}}}, "values": {"surface_energy_J_per_m2": 2.08, "work_function_eV": 4.21, "tensile_surface_stress_averaged_over_directions_N_per_m": 2.6, "outer_atoms_move_out_from_slab_middle_A": {"Fe": 0.04}, "moment_within_spheres_of_topmost_atoms_μB": {"Fe": 3.34, "Rh": 0.35}, "their_moment_within_spheres_in_the_crystal_μB": {"Fe": 3.29, "Rh": 0.27}}, "ground_state": {"method": "r²SCAN", "program": "dft", "energy_above_hull_meV_per_atom": 0, "magnetic_order": "ferromagnetic", "kind_of_order_is_decided_in_this_method": false}, "notes_on_the_results": {"notes": ["Another cut of this face gives 2.08 J/m², as the mean of its two sides.", "The remaining notes are on the crystal's structure and ground state.", "The magnetic order is undecided, since the lowest states are too close to rank with confidence."]}, "run_times": {"this_property": ["The learned potential PET-OMat, first guess at the structure, which DFT may not use (7 atoms): 8 s on 4 vCPUs (Intel Xeon).", "The learned potential PET-OMat, screening and relaxations of candidate slabs, 3 runs (at most 96 atoms): from 37 s (1 face) to 3.0 min (14 faces) on 16 vCPUs, summing to 4.4 min.", "r²SCAN relaxation in a fixed cell (14 atoms, 81 k-points, spin-polarised, cell with vacuum, 4 steps): 32 s on 4 vCPUs (Intel Xeon 6975P-C).", "r²SCAN relaxation in a fixed cell, 3 runs (spin-polarised, cell with vacuum): from 94 s (21 atoms, 81 k-points, 5 steps) to 7.0 min (56 atoms, 30 k-points, 5 steps) on 16 vCPUs (Intel Xeon), summing to 13 min.", "r²SCAN single point, 2 runs (spin-polarised): 35 s (14 atoms, 196 k-points, cell with vacuum) and 65 s (7 atoms, 1,960 k-points) on 4 vCPUs (Intel Xeon 6975P-C).", "r²SCAN single point, 6 runs (spin-polarised): from 33 s (7 atoms, 2,128 k-points) to 3.8 min (28 atoms, 112 k-points, cell with vacuum) on 16 vCPUs, summing to 14 min.", "Together these used 8.4 vCPU-hours.", "These runs were for 4 cuts of its faces together."]}}